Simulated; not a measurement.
{"formula": "Ca2ZnAsP", "space_group": "P2_1/m", "property": "relaxed structure and formation energy", "method": {"name": "r²SCAN", "program": "dft", "known_error": "On compounds other than oxides and halides in our tests, it missed measured formation enthalpies by 0.06 eV per atom and volumes by 1.6% on average. Its competing phases and elements may have used any of our builds. Put on one zero, their energies agreed within 0.13 meV per atom in nine of ten, but about one magnetic run in fifty ended in another state."}, "notes": ["A learned potential took the relaxation's first steps, and DFT finished it. No distortion of lower symmetry was looked for, except any that an order of spins or orbitals brings, so the crystal may be unstable against one.", "The hull is built from a list of measured and predicted phases of these elements, in the same method. Most of those were relaxed by a learned potential and then loosely by DFT, which in a few left the potential's cell as it was.", "A label such as Ca1 counts that element's sites, in the structure's order.", "Our list of phases has no other structure of this formula, so none was compared."], "caution": "Some of these results are doubtful; see the notes after them.", "values": {"formation_energy_eV_per_atom": -1.106, "energy_above_hull_meV_per_atom": 56, "cohesive_energy_eV_per_atom": 3.48, "band_gap_eV": 0.79, "gap_is_direct": true, "least_direct_gap_eV": 0.79, "density_g_per_cm3": 3.62, "volume_Å3_per_atom": 23.05, "magnetic_order": "none", "dimensions_of_bonding": 3, "is_polar": false, "nearest_neighbours_Å": {"Zn–P": 2.4, "Zn–As": 2.54, "Ca–P": 2.86}, "neighbours": {"Ca1": "2 P at 2.86 Å, 3 As (1 at 2.90 and 2 at 3.19 Å) and 2 Zn at 2.95 Å [1 more As at 3.46 Å]", "Ca2": "4 P (2 at 2.86, 1 at 3.08 and 1 at 3.32 Å), 1 Zn at 2.98 Å and 2 As at 3.34 Å [CaP₄As₂ octahedron, uneven bonds, angles 77 to 98°]", "Zn": "1 P at 2.40 Å, 3 As (2 at 2.54 and 1 at 2.63 Å) and 3 Ca (2 at 2.95 and 1 at 2.98 Å) [ZnPAs₃ tetrahedron, angles 103 to 113°]", "As": "3 Zn (2 at 2.54 and 1 at 2.63 Å) and 5 Ca (1 at 2.90, 2 at 3.19 and 2 at 3.34 Å)", "P": "1 Zn at 2.40 Å and 6 Ca (4 at 2.86, 1 at 3.08 and 1 at 3.32 Å)"}, "shortest_distances_of_other_pairs_Å": {"Zn–Zn": 3.22, "Ca–Ca": 3.82}, "lowest_mixture_of_other_formulas": [{"formula": "Ca2ZnAs2", "space_group": "Cmc2_1", "share_of_atoms": 0.5, "formation_energy_eV_per_atom": -1.163, "structure_is_by_analogy": true}, {"formula": "Ca2ZnP2", "space_group": "Cmc2_1", "share_of_atoms": 0.5, "formation_energy_eV_per_atom": -1.159, "structure_is_by_analogy": true}], "energy_above_that_mixture_meV_per_atom": 56}, "structure": {"cell": {"a": 6.34, "b": 4.231, "c": 8.609, "beta": 93.41}, "sites": [["Ca", "2e", 0.1638, 0.25, 0.3515], ["Ca", "2e", 0.2445, 0.25, 0.9147], ["Zn", "2e", 0.512, 0.25, 0.6413], ["As", "2e", 0.7102, 0.25, 0.3816], ["P", "2e", 0.7599, 0.25, 0.8625]], "relaxed_in": "r²SCAN", "before_relaxation": {"source": "a calculated one from the Alexandria database", "space_group": "P2_1/m", "cell": {"a": 7.264, "b": 4.077, "c": 8.674, "beta": 104.18}, "sites": [["Ca", "2e", 0.1724, 0.25, 0.3934], ["Ca", "2e", 0.2051, 0.25, 0.9461], ["Zn", "2e", 0.4907, 0.25, 0.7216], ["As", "2e", 0.7179, 0.25, 0.3213], ["P", "2e", 0.8107, 0.25, 0.829]]}}, "notes_on_the_results": {"notes": ["The crystal's relaxation moved far from the starting structure.", "Through its 3 As and 2 P, Ca1 shares edges with 8 Ca and 3 Zn, and corners with 6 Ca (Ca–P/As–Ca 107 to 171°) and 5 Zn. Through its 2 As and 4 P, Ca2 shares a face with 1 Zn, edges with 10 Ca, and corners with 8 Ca (Ca–P/As–Ca 107 to 171°) and 7 Zn. Through its 3 As and 1 P, Zn shares a face with 1 Ca, edges with 3 Ca and 2 Zn, and corners with 12 Ca and 2 Zn (Zn–As–Zn 113°).", "The formation energy is relative to fcc Ca, hcp Zn, black As (not its usual form) and black P (measured enthalpies usually start from red P or else from white P, which lies higher).", "No moments survive from a start with parallel spins.", "The band gap is direct, at Γ.", "At its size, the gap in r²SCAN is typically 20 to 40% too narrow, by our tests, and can be under half the real one."]}, "run_times": {"relaxation_and_ground_state": ["The learned potential PET-MAD, first guess at the structure, which DFT may not use (10 atoms): 10 s on 4 vCPUs (AMD EPYC).", "r²SCAN single point, 3 runs (10 atoms): from 12 s (36 k-points, spin-polarised) to 14 s (192 k-points) on 4 vCPUs (Intel Xeon), summing to 38 s.", "r²SCAN relaxation, 2 runs (10 atoms): 8 s (90 k-points, 2 steps) and 23 s (72 k-points, 12 steps) on 16 vCPUs (Intel Xeon).", "r²SCAN single point with band energies (10 atoms, 96 k-points, bands at 180 k-points): 13 s on 16 vCPUs (Intel Xeon).", "r²SCAN single point with band energies (10 atoms, 96 k-points, bands at 5 k-points): 16 s on 4 vCPUs (Intel Xeon).", "Together these used 16 vCPU-minutes."]}}